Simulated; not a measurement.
{"formula": "Rb3Mo2Cl9", "space_group": "P6_3/mmc", "property": "altermagnetism and spin splitting", "method": {"name": "r²SCAN+U+rVV10 (U = 2.7 eV on Mo)", "program": "dft", "known_error": "Its classing of a given order agreed with a second analysis for all 137 antiferromagnets in our tests, so it is as sure as the calculated order and structure."}, "notes": ["The remaining notes are on the crystal's structure and ground state.", "r²SCAN+U+rVV10 can choose the wrong magnetic order, or give one to a crystal that really has none."], "caution": "The crystal's structure or ground state is in some doubt; see the notes after the results.", "values": {"is_altermagnet": false, "largest_spin_moment_within_a_sphere_μB": 2.03, "best_other_order_less_best_altermagnet_meV_per_magnetic_atom": -2.9}, "structure": {"cell": {"a": 7.033, "c": 17.808}, "sites": [["Rb", "2b", 0, 0, 0.25], ["Rb", "4f", "1/3", "2/3", 0.0692], ["Mo", "4f", "1/3", "2/3", 0.6617], ["Cl", "6h", 0.5024, 1.0048, 0.25], ["Cl", "12k", 0.1689, 0.3378, 0.5875]], "relaxed_in": "r²SCAN+U+rVV10 (U = 2.7 eV on Mo)", "starting_structure": "a measured one from the Crystallography Open Database"}, "ground_state": {"method": "r²SCAN+U+rVV10", "program": "dft", "energy_above_hull_meV_per_atom": 0, "magnetic_order": "antiferromagnetic"}, "notes_on_the_results": {"notes": ["In the calculated order, spins are opposed in all of the Mo–Mo pairs at 3.14 Å. The real crystal's pattern can be another.", "It isn't an altermagnet, since a translation takes one spin's atoms to the other's, which makes the two spins' bands the same at every k-point. Of the orders that were searched, the best altermagnet lies 2.9 meV per Mo higher. That compares the best order of each sort on the structure and k-points of the search's rougher runs, and so leaves out what each gains by relaxing.", "The remaining notes are on the crystal's structure and ground state.", "The gap in r²SCAN+U+rVV10 may be too narrow, but a U on Mo or W can also open a gap in a crystal that is really a metal.", "A U works against bonds between atoms of Mo or W, and favours moments in their place: in our tests with r²SCAN, it removed the pairs of MoO₂'s measured structure, and took the real La₂Mo₂O₇ from 9 to 67 meV per atom above the hull. Here such atoms have moments and lie near enough to bond, so those moments, the structure and any gap may be false, and the crystal may seem more stable than it is."]}}